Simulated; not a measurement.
{"formula": "Ag6CdF12", "space_group": "R-3", "property": "relaxed structure and formation energy", "method": {"name": "r²SCAN", "program": "dft", "known_error": "On oxides and halides in our tests, it missed measured formation enthalpies by 0.07 eV per atom and volumes by 1% on average. Its competing phases and elements may have used any of our builds. Put on one zero, their energies agreed within 0.13 meV per atom in nine of ten, but about one magnetic run in fifty ended in another state."}, "notes": ["A learned potential took the relaxation's first steps, and DFT finished it. No distortion of lower symmetry was looked for, except any that an order of spins or orbitals brings, so the crystal may be unstable against one.", "The hull is built from a list of measured and predicted phases of these elements, in the same method. Most of those were relaxed by a learned potential and then loosely by DFT, which in a few left the potential's cell as it was.", "In our tests the cohesive energies of 22 transition metals missed by 0.4 eV per atom on average, and a compound carries its elements' errors in proportion.", "The states at the Fermi level are averaged over about 0.1 eV.", "A label such as F1 counts that element's sites, in the structure's order.", "The formation energy is relative to fcc Ag, hcp Cd and F₂ molecules.", "Our list of phases has no other structure of this formula, so none was compared.", "Without a U, r²SCAN can turn an insulating oxide or halide with moments into a metal.", "r²SCAN can give a metal moments that are too large, or that the real one lacks, and can choose the wrong order."], "structure": {"cell": {"a": 10.113, "c": 9.566}, "sites": [["Ag", "18f", 0.0391, 0.2593, 0.6539], ["Cd", "3a", 0, 0, 0], ["F", "18f", 0.0146, 0.1901, 0.8753], ["F", "18f", 0.0094, 0.2171, 0.3898]], "relaxed_in": "r²SCAN", "before_relaxation": {"source": "a calculated one from the Alexandria database", "space_group": "R-3", "cell": {"a": 10.265, "c": 9.917}, "sites": [["Ag", "18f", 0.0368, 0.2584, 0.6579], ["Cd", "3a", 0, 0, 0], ["F", "18f", 0.0017, 0.1849, 0.8772], ["F", "18f", 0.0091, 0.2127, 0.3827]]}}, "values": {"formation_energy_eV_per_atom": -1.444, "energy_above_hull_meV_per_atom": 38, "cohesive_energy_eV_per_atom": 2.96, "band_gap_eV": 0.0, "states_at_fermi_level_per_eV_per_atom": 0.37, "unenhanced_sommerfeld_coefficient_mJ_per_K2_per_mol_of_atoms": 0.88, "density_g_per_cm3": 5.81, "volume_Å3_per_atom": 14.87, "magnetic_order": "ferromagnetic", "kind_of_order_is_decided_in_this_method": true, "net_moment_μB_per_formula_unit": 4.0, "dimensions_of_bonding": 3, "is_polar": false, "nearest_neighbours_Å": {"Ag–F": 2.15, "Cd–F": 2.2}, "neighbours": {"Ag": "7 F (6 at 2.15 to 2.55 and 1 at 2.89 Å)", "Cd": "6 F at 2.20 Å [CdF₆ octahedron, angles 87 to 93°]", "F1": "1 Cd at 2.20 Å and 3 Ag (1 at 2.21, 1 at 2.30 and 1 at 2.89 Å)", "F2": "4 Ag (1 at 2.15, 1 at 2.18 and 2 at 2.55 Å, the nearest two 117° apart)"}, "shortest_distances_of_other_pairs_Å": {"Ag–Ag": 3.62, "Ag–Cd": 3.69}, "lowest_mixture_of_other_formulas": [{"formula": "Ag3F4", "space_group": "I-42d", "share_of_atoms": 0.368, "formation_energy_eV_per_atom": -1.241, "structure_is_by_analogy": true}, {"formula": "AgF2", "space_group": "Pbca", "share_of_atoms": 0.316, "formation_energy_eV_per_atom": -1.328, "structure_is_from": "the Materials Project"}, {"formula": "AgCdF4", "space_group": "I4/mcm", "share_of_atoms": 0.316, "formation_energy_eV_per_atom": -1.915, "structure_is_by_analogy": true}], "energy_above_that_mixture_meV_per_atom": 38}, "notes_on_the_results": {"notes": ["Through its 7 F, Ag shares edges with 8 Ag and 1 Cd, and corners with 2 Ag and 1 Cd. Through its 6 F, Cd shares edges with 6 Ag, and corners with 6 Ag."]}, "run_times": {"relaxation_and_ground_state": ["The learned potential PET-MAD, first guess at the structure, which DFT may not use (19 atoms): 13 s on 4 vCPUs (AMD EPYC).", "r²SCAN single point, 2 runs (19 atoms): 20 s (5×5×5 k-mesh, light settings) and 28 s (54 k-points, spin-polarised) on 4 vCPUs (Intel Xeon).", "r²SCAN single point, 16 runs (spin-polarised): from 10 s (19 atoms, 5×5×5 k-mesh, light settings) to 2.7 min (38 atoms, 216 k-points) on 16 vCPUs, summing to 11 min.", "r²SCAN relaxation (19 atoms, 160 k-points, spin-polarised, 9 steps): 67 s on 16 vCPUs (Intel Xeon).", "r²SCAN single point with band energies, 2 runs (19 atoms, 432 k-points, spin-polarised): 41 s (bands at 18 k-points) and 66 s (bands at 156 k-points) on 16 vCPUs (Intel Xeon).", "Together these used 3.9 vCPU-hours."]}}